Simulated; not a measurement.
{"formula": "La2CCl", "space_group": "R-3m", "property": "relaxed structure and formation energy", "method": {"name": "r²SCAN", "program": "dft", "known_error": "On compounds other than oxides and halides in our tests, it missed measured formation enthalpies by 0.06 eV per atom and volumes by 1.6% on average. Its competing phases and elements may have used one too. Put on one zero, their energies agreed within 0.13 meV per atom in nine of ten, but about one magnetic run in fifty ended in another state."}, "notes": ["A learned potential took the relaxation's first steps, and DFT finished it. No distortion of lower symmetry was looked for, except any that an order of spins or orbitals brings, so the crystal may be unstable against one.", "The hull is built from a list of measured and predicted phases of these elements, in the same method. Most of those were relaxed by a learned potential and then loosely by DFT, which in a few left the potential's cell as it was.", "The states at the Fermi level are averaged over about 0.1 eV.", "The formation energy is relative to double hcp La, graphite and Cl₂ molecules.", "Our list of phases has no other structure of this formula, so none was compared."], "values": {"formation_energy_eV_per_atom": -1.264, "energy_above_hull_meV_per_atom": 0, "cohesive_energy_eV_per_atom": 5.46, "band_gap_eV": 0.0, "states_at_fermi_level_per_eV_per_atom": 0.41, "unenhanced_sommerfeld_coefficient_mJ_per_K2_per_mol_of_atoms": 0.97, "density_g_per_cm3": 5.7, "volume_Å3_per_atom": 23.68, "magnetic_order": "none", "dimensions_of_bonding": 3, "is_polar": false, "nearest_neighbours_Å": {"La–C": 2.65, "La–Cl": 3.16}, "neighbours": {"La": "3 C at 2.65 Å and 3 Cl at 3.16 Å [LaC₃Cl₃ octahedron, angles 75 to 95°]", "C": "6 La at 2.65 Å", "Cl": "6 La at 3.16 Å"}, "shortest_distances_of_other_pairs_Å": {"La–La": 3.62}, "lowest_mixture_of_other_formulas": [{"formula": "La2C2Cl", "space_group": "C2/c", "share_of_atoms": 0.469, "formation_energy_eV_per_atom": -1.157, "structure_is_from": "the Materials Project"}, {"formula": "La4C2Cl5", "space_group": "Immm", "share_of_atoms": 0.344, "formation_energy_eV_per_atom": -1.985, "structure_is_from": "the Materials Project"}, {"formula": "La", "share_of_atoms": 0.188}], "energy_above_that_mixture_meV_per_atom": -39}, "measured": ["Measured at an unlisted temperature: a = 3.878 Å and c = 21.691 Å (Zeitschrift für Kristallographie 210, 63, 1995; COD 8103928). The relaxed volume is 0.6% larger. In the measured cell, the relaxed fractional coordinates put every atom within 0.02 Å of its measured place.", "Measured: volume 23.54 Å³/atom (diffraction)."], "structure": {"cell": {"a": 3.865, "c": 21.957}, "sites": [["La", "6c", 0, 0, 0.2686], ["C", "3a", 0, 0, 0], ["Cl", "3b", 0, 0, 0.5]], "relaxed_in": "r²SCAN", "before_relaxation": {"source": "a measured one from the Crystallography Open Database", "space_group": "R-3m", "cell": {"a": 3.878, "c": 21.691}, "sites": [["La", "6c", 0, 0, 0.2678], ["C", "3a", 0, 0, 0], ["Cl", "3b", 0, 0, 0.5]]}}, "notes_on_the_results": {"notes": ["The relaxed crystal is itself among the listed phases, one from the Materials Project, and the Materials Project or the COD lists a sample in its space group.", "No lower state came from starting with parallel spins. The first, coarse run had moments, which died in the relaxation."]}, "run_times": {"relaxation_and_ground_state": ["r²SCAN single point, 4 runs (4 atoms): from 4 s (432 k-points, spin-polarised, light settings) to 9 s (108 k-points, spin-polarised) on 4 vCPUs, summing to 22 s.", "r²SCAN relaxation, 3 runs (4 atoms, 5 steps): from 8 s (400 k-points, spin-polarised) to 30 s (2,704 k-points) on 4 vCPUs, summing to 51 s.", "r²SCAN single point with band energies (4 atoms, 500 k-points, bands at 276 k-points): 12 s on 4 vCPUs (Intel Xeon 6975P-C).", "Together these used 5.7 vCPU-minutes."]}}